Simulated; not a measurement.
{"formula": "CdCo2F6", "space_group": "P-31m", "property": "magnetic ordering temperature, exchange couplings and magnons", "method": {"name": "r²SCAN+U (U = 2.3 eV on Co) fit to collinear orders' energies, with a classical Monte Carlo", "program": "The DFT code and UppASD 6.0.2", "known_error": "On oxides and fluorides with a U it was mostly too low, and came within a quarter of the measured ordering temperature for 7 of 9 in our first test but only 1 of 11 in a second, where it gave 0.1 to 2 times the measured one, and it was far too high for a ferromagnetic iodide."}, "notes": ["These values belong to the calculated collinear order, which may well not be the real one, and another order would have others.", "The couplings are from the energies of collinear orders, with the relaxed crystal held. 13 runs were made, in cells of up to 18 atoms. The k-meshes have 45 to 96 points.", "The magnons are from linear spin-wave theory without anisotropy.", "The Curie–Weiss temperature is much rougher than an ordering temperature, and can have the wrong sign where couplings compete.", "A coupling's neighbours are the number of such pairs that an atom of its first site has, on average.", "With the same couplings, quantum spins S would have mean-field and Curie–Weiss temperatures (S + 1)/S times as large as these classical ones.", "With a U the couplings and magnons may still be too strong. Classical spins order too low, which can hide that in the temperature.", "The remaining notes are on the crystal's structure and ground state.", "In our tests on five chlorides and bromides, the gap in r²SCAN with a U was up to 1.5 eV too narrow. We have tested no fluoride, whose gap may be several eV too narrow.", "r²SCAN+U can choose the wrong magnetic order, or give one to a crystal that really has none."], "caution": "The crystal's structure or ground state is in some doubt; see the notes after the results.", "structure": {"cell": {"a": 5.327, "c": 4.681}, "sites": [["Cd", "1a", 0, 0, 0], ["Co", "2d", "1/3", "2/3", 0.5], ["F", "6k", 0.3471, 0, 0.2719]], "relaxed_in": "r²SCAN+U (U = 2.3 eV on Co)", "starting_structure": "a calculated one from the Alexandria database"}, "values": {"neel_temperature_K": 11, "mean_field_temperature_K": 19, "curie_weiss_temperature_K": 15, "model_keeps_the_order": true, "magnon_bandwidth_meV": 6.4, "fastest_magnon_speed_km_per_s": 0.31, "slowest_magnon_speed_km_per_s": 0.22, "mean_spins_with_what_they_induce_μB": {"Co": 3.0}, "chief_couplings": [{"pair": "Co–Co", "distance_Å": 3.08, "neighbours": 3, "spins": "parallel", "J_meV": 1.63}, {"pair": "Co–Co", "distance_Å": 4.68, "neighbours": 2, "spins": "opposed", "J_meV": -0.02}, {"pair": "Co–Co", "distance_Å": 5.33, "neighbours": 6, "spins": "parallel", "J_meV": -0.02}, {"pair": "Co–Co", "distance_Å": 5.6, "neighbours": 6, "spins": "opposed", "J_meV": -0.02}, {"pair": "Co–Co", "distance_Å": 6.15, "neighbours": 3, "spins": "parallel", "J_meV": -0.11}, {"pair": "Co–Co", "distance_Å": 7.09, "neighbours": 6, "spins": "opposed", "J_meV": -0.05}]}, "ground_state": {"method": "r²SCAN+U", "program": "dft", "energy_above_hull_meV_per_atom": 25, "magnetic_order": "antiferromagnetic", "kind_of_order_is_decided_in_this_method": false}, "notes_on_the_results": {"notes": ["They are fitted to E = −Σ J e·e over pairs of unit vectors, so a positive J favours parallel spins. There are 6 couplings, out to 7.1 Å, which take in those of longer bonds. The fit has no separate term for one bond within that reach, at 7.09 Å, so its coupling is either missing or taken in by others. The fit misses the energies by 0.00 meV per spin, where those energies span 4.9 meV per spin.", "All of one atom's couplings add up to: Co +4.93 meV. In such a sum each counts as positive where it favours this order. In the model, parallel spins lie 0.47 meV per spin above this order, with the structure held.", "In the model this order is stable against every small turn, so no spiral, canting or other order lies lower.", "The remaining notes are on the crystal's structure and ground state.", "The magnetic order is undecided, since the lowest states are too close to rank with confidence.", "The gap depends on the order: in r²SCAN+U and on the same k-points, another state, with a net moment of 6.0 μB per formula unit, has a gap that is 0.12 eV narrower."]}, "run_times": {"this_property": ["r²SCAN+U single point, 13 runs (spin-polarised): from 6 s (9 atoms, 96 k-points) to 45 s (18 atoms, 48 k-points) on 4 vCPUs, summing to 3.7 min.", "UppASD, classical Heisenberg Monte Carlo temperature scan with the model's ground state and spin waves (4 spins and 52 couplings per cell, supercells of some thousands of spins): 19 s on 16 vCPUs (Intel Xeon).", "Together these used 20 vCPU-minutes."]}}